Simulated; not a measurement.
{"formula": "Ta4Cr3Mn", "space_group": "P4/mmm", "property": "electric field gradients and quadrupole couplings", "method": {"name": "r²SCAN", "program": "dft", "known_error": "In our tests on 74 crystals, none a known magnet or with a U, 83 quadrupole couplings lay typically 10% from the measured ones, but small ones can be far off, and in four salts with nearly degenerate d orbitals Fe's Mössbauer splittings were mostly 1.6 to 3 times too large."}, "notes": ["The gradients are for atoms at rest. Vzz is the tensor's principal value of largest size. A coupling is the size of eQVzz/h, for the isotope's tabulated quadrupole moment Q (Stone, IAEA, INDC(NDS)-0833, 2021). A site's number counts its element's sites in the structure's order.", "Spin–orbit coupling is left out, which can move the gradients at and beside Ta. In our tests it moved some heavy elements' by next to nothing, and Bi's in Bi₂Se₃ by over half.", "The gradients are those of the magnetic state, whose order, uneven filling of the orbitals or slight distortion can give a site a gradient or an asymmetry that the structure's symmetry forbids. Where it makes a site's atoms differ, the largest is given. An NQR line leaves out the hyperfine field of that order, which would split it.", "The remaining notes are on the crystal's structure and ground state.", "r²SCAN puts the magnetic metals Cr, Fe and Co too low in energy beside many of their compounds, so one that has been made can seem unstable, most of all where that element is among its competing phases.", "r²SCAN can give a metal moments that are too large, or that the real one lacks, and can choose the wrong order."], "caution": "Some of these results are doubtful; see the notes after them.", "structure": {"cell": {"a": 3.079, "c": 12.365}, "sites": [["Ta", "2g", 0, 0, 0.1263], ["Ta", "2g", 0, 0, 0.3776], ["Cr", "1c", 0.5, 0.5, 0], ["Cr", "2h", 0.5, 0.5, 0.2511], ["Mn", "1d", 0.5, 0.5, 0.5]], "relaxed_in": "r²SCAN", "starting_structure": "a calculated one from the Alexandria database"}, "values": {"sites": {"Ta1": {"Vzz_1e21_V_per_m2": null}, "Ta2": {"Vzz_1e21_V_per_m2": null}, "Cr1": {"Vzz_1e21_V_per_m2": 0.51, "asymmetry": 0.0, "isotope": "53Cr", "quadrupole_coupling_size_MHz": 1.85, "highest_NQR_line_MHz": 0.926}, "Cr2": {"Vzz_1e21_V_per_m2": 0.6, "asymmetry": 0.0, "isotope": "53Cr", "quadrupole_coupling_size_MHz": 2.17, "highest_NQR_line_MHz": 1.08}, "Mn": {"Vzz_1e21_V_per_m2": -1.37, "asymmetry": 0.0, "Vzz_axis": "along c", "isotope": "55Mn", "quadrupole_coupling_size_MHz": 11.0, "highest_NQR_line_MHz": 3.29}}}, "ground_state": {"method": "r²SCAN", "program": "dft", "energy_above_hull_meV_per_atom": 64, "magnetic_order": "antiferromagnetic", "kind_of_order_is_decided_in_this_method": false}, "notes_on_the_results": {"notes": ["In 10²¹ V/m², Vzz comes out as +0.04 (asymmetry 0.00) at Ta1 and −0.25 (asymmetry 0.00) at Ta2. That isn't given as a value, since it changes much with the k-points.", "By Löwdin's projections, Mn's d orbitals hold 5.98 electrons, and dxy + dx²−y² − (dxz + dyz)/2 − dz² is −0.02, with z along the axis of Vzz. These counts move charge from anions to cations, so they compare only between sites with like neighbours, and to about 0.03 electron. A positive imbalance makes Vzz more positive, but uneven p orbitals, which aren't counted, often outweigh it.", "At Cr1 and Cr2, a coarser mesh of k-points may change the gradient by up to a quarter, or by 0.04 × 10²¹ V/m² where it is small.", "The remaining notes are on the crystal's structure and ground state.", "The magnetic order is undecided, since the lowest states are too close to rank with confidence."]}, "run_times": {"this_property": ["r²SCAN single point with electric field gradients, 2 runs (16 atoms, spin-polarised): 30 s (392 k-points) and 49 s (900 k-points) on 16 vCPUs (AMD EPYC).", "r²SCAN single point (16 atoms, 392 k-points, spin-polarised): 32 s on 16 vCPUs (AMD EPYC).", "Together these used 30 vCPU-minutes."]}}